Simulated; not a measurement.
{"formula": "C20H30N2O6P2", "space_group": "P-1", "property": "relaxed structure and formation energy", "method": {"name": "r²SCAN+rVV10", "program": "dft", "known_error": "On molecular and organic crystals with hydrogen in our tests, none with a Hubbard U, it put 14 formation energies 0.1 eV per atom below their measured enthalpies, and made volumes 5% too small, on average. Its competing phases and elements may have used any of our builds. Put on one zero, their energies agreed within 0.13 meV per atom in nine of ten, but about one magnetic run in fifty ended in another state."}, "notes": ["The hull is built from a list of measured and predicted phases of these elements, in the same method. Most of those were relaxed by a learned potential and then loosely by DFT, which in a few left the potential's cell as it was.", "The formation energy leaves out zero-point energy, which matters with so much hydrogen.", "The cohesive energy is relative to free atoms, and not to free molecules.", "An organic compound can lie far above the hull and still keep, since its bonds change only over high barriers.", "The groups are judged by their atoms' distances, and leave out bonds to metals.", "A label such as C1 counts that element's sites, in the structure's order.", "The formation energy is relative to graphite, H₂ molecules, black P (measured enthalpies usually start from red P or else from white P, which lies higher), O₂ molecules and N₂ molecules.", "Our list of phases has no other structure of this formula, so none was compared.", "In a crystal of molecules, the gap in r²SCAN+rVV10 was typically 35 to 45% narrower than by G₀W₀ in our tests."], "structure": {"cell": {"a": 7.244, "b": 8.343, "c": 9.474, "alpha": 95.02, "beta": 96.85, "gamma": 106.81}, "sites": [["C", "2i", 0.0016, 0.195, 0.2286], ["C", "2i", 0.0834, 0.8711, 0.3791], ["C", "2i", 0.0916, 0.7682, 0.2583], ["C", "2i", 0.1552, 0.9184, 0.8861], ["C", "2i", 0.2724, 0.7547, 0.2327], ["C", "2i", 0.2679, 0.5227, 0.5884], ["C", "2i", 0.2891, 0.6417, 0.1065], ["C", "2i", 0.3885, 0.5722, 0.7349], ["C", "2i", 0.4142, 0.9495, 0.4476], ["C", "2i", 0.4362, 0.8482, 0.3293], ["H", "2i", 0.0497, 0.7955, 0.6682], ["H", "2i", 0.0401, 0.2979, 0.8158], ["H", "2i", 0.0555, 0.1153, 0.598], ["H", "2i", 0.1289, 0.1496, 0.2431], ["H", "2i", 0.1057, 0.9151, 0.9905], ["H", "2i", 0.1193, 0.5238, 0.5971], ["H", "2i", 0.1759, 0.6322, 0.016], ["H", "2i", 0.19, 0.0488, 0.8633], ["H", "2i", 0.2889, 0.8822, 0.893], ["H", "2i", 0.2629, 0.3961, 0.5439], ["H", "2i", 0.3286, 0.4877, 0.8112], ["H", "2i", 0.3277, 0.6099, 0.5143], ["H", "2i", 0.4014, 0.7014, 0.7782], ["H", "2i", 0.4311, 0.6866, 0.07], ["H", "2i", 0.4194, 0.1565, 0.6853], ["P", "2i", 0.2684, 0.4282, 0.1383], ["O", "2i", 0.0636, 0.3678, 0.1921], ["O", "2i", 0.2931, 0.3241, 0.0116], ["O", "2i", 0.4158, 0.4353, 0.278], ["N", "2i", 0.2396, 0.9601, 0.4727]], "relaxed_in": "r²SCAN+rVV10", "before_relaxation": {"source": "a measured one from the Crystallography Open Database", "space_group": "P-1", "cell": {"a": 7.375, "b": 8.522, "c": 9.722, "alpha": 97.05, "beta": 97.1, "gamma": 107.24}, "sites": [["C", "2i", 0.0125, 0.1956, 0.22], ["C", "2i", 0.0879, 0.8708, 0.3772], ["C", "2i", 0.0941, 0.7657, 0.2584], ["C", "2i", 0.1607, 0.9124, 0.8791], ["C", "2i", 0.2706, 0.7502, 0.2349], ["C", "2i", 0.2795, 0.538, 0.5943], ["C", "2i", 0.2864, 0.6356, 0.1091], ["C", "2i", 0.3881, 0.5551, 0.7333], ["C", "2i", 0.4141, 0.9484, 0.4475], ["C", "2i", 0.4331, 0.8447, 0.3315], ["H", "2i", 0.0155, 0.7988, 0.6829], ["H", "2i", 0.0204, 0.2947, 0.806], ["H", "2i", 0.0341, 0.1214, 0.6073], ["H", "2i", 0.1189, 0.1475, 0.2154], ["H", "2i", 0.133, 0.9172, 0.9752], ["H", "2i", 0.1484, 0.5381, 0.6025], ["H", "2i", 0.1822, 0.6282, 0.0315], ["H", "2i", 0.1968, 0.025, 0.8555], ["H", "2i", 0.2672, 0.8667, 0.8721], ["H", "2i", 0.2742, 0.4329, 0.5376], ["H", "2i", 0.3229, 0.4619, 0.7795], ["H", "2i", 0.3425, 0.6314, 0.549], ["H", "2i", 0.3916, 0.6605, 0.7909], ["H", "2i", 0.4105, 0.6866, 0.0783], ["H", "2i", 0.4434, 0.1614, 0.6815], ["P", "2i", 0.2726, 0.4286, 0.1361], ["O", "2i", 0.0713, 0.3638, 0.1848], ["O", "2i", 0.2995, 0.3264, 0.0118], ["O", "2i", 0.4193, 0.4447, 0.2737], ["N", "2i", 0.243, 0.9619, 0.4713]]}}, "values": {"formation_energy_eV_per_atom": -0.351, "energy_above_hull_meV_per_atom": 168, "cohesive_energy_eV_per_atom": 4.65, "band_gap_eV": 3.62, "gap_is_direct": true, "least_direct_gap_eV": 3.62, "density_g_per_cm3": 1.4, "volume_Å3_per_atom": 8.99, "magnetic_order": "none", "covalent_groups_of_non_metals_per_formula_unit": {"C20H30N2O6P2": 1}, "dimensions_of_bonding": 0, "is_polar": false, "nearest_neighbours_Å": {"C–H": 1.08, "C–N": 1.33, "C–C": 1.39, "C–O": 1.46, "P–O": 1.48}, "neighbours": {"C1 and C8": "2 H at 1.09 Å (108 to 109° apart), 1 O at 1.46 to 1.47 Å and 1 C at 1.50 to 1.51 Å (O–C–C 108 to 111°)", "C2": "1 H at 1.09 Å, 1 N at 1.33 Å and 1 C at 1.39 Å (N–C–C 124°)", "C3 and C10": "1 H at 1.08 Å and 2 C at 1.39 to 1.40 Å (C–C–C 119 to 120°)", "C4 and C6": "3 H at 1.09 Å and 1 C at 1.50 to 1.51 Å", "C5": "3 C (2 at 1.39 and 1 at 1.49 Å)", "C7": "2 H at 1.09 and 1.10 Å (108° apart), 1 C at 1.49 Å and 1 P at 1.80 Å (C–C–P 115°)", "C9": "1 N at 1.34 Å and 2 C at 1.40 and 1.48 Å", "H1, H2, H3, H4, H5, H6, H7, H8, H9, H10, H11, H12, H13, H14 and H15": "1 C at 1.08 to 1.10 Å", "P": "3 O (1 at 1.48 and 2 at 1.58 Å) and 1 C at 1.80 Å", "O1 and O3": "1 C at 1.46 to 1.47 Å and 1 P at 1.58 Å (C–O–P 117 to 120°)", "O2": "1 P at 1.48 Å", "N": "2 C at 1.33 and 1.34 Å (118° apart)"}, "lowest_mixture_of_other_formulas": [{"formula": "CH4", "space_group": "I-43m", "share_of_atoms": 0.458, "formation_energy_eV_per_atom": -0.258, "structure_is_from": "the Materials Project"}, {"formula": "(NH4)4P4O12", "space_group": "Cmce", "share_of_atoms": 0.3, "formation_energy_eV_per_atom": -1.334, "structure_is_from": "the Materials Project"}, {"formula": "C", "share_of_atoms": 0.242}], "energy_above_that_mixture_meV_per_atom": 168}, "measured": ["Measured at 180 K: a = 7.375 Å, b = 8.522 Å, c = 9.722 Å, α = 97.05°, β = 97.10° and γ = 107.24° (Dalton transactions, 2015; COD 7033980). The relaxed volume is 5.5% smaller. In the measured cell, the relaxed fractional coordinates put every atom but H within 0.15 Å of its measured place, and every H within 0.38 Å. A measured place of H is often rough, above all where it was found with X-rays, which hardly see H and put it too near the atom that it is bonded to."], "notes_on_the_results": {"notes": ["DFT reaches this structure both by itself and after a learned potential has taken the relaxation's first steps. No distortion of lower symmetry was looked for, except any that an order of spins or orbitals brings, so the crystal may be unstable against one.", "Its volume ends 5% smaller than in the measured structure from which it began. The calculation leaves out thermal and zero-point expansion.", "The strongest bonds, judged by their lengths, form separate C₂₀H₃₀P₂O₆N₂ groups, and the shortest contact between those is H–H at 2.18 Å. Between atoms other than H it is C–O at 3.29 Å.", "No moments survive from a start with parallel spins.", "The band gap is direct, at the zone-boundary point k = (0, 0.5, −0.5). Here k is in the reciprocal axes of the conventional cell."]}, "run_times": {"relaxation_and_ground_state": ["The learned potential PET-MAD, first guess at the structure, which DFT may not use (60 atoms): 47 s on 4 vCPUs (AMD EPYC).", "r²SCAN+rVV10 single point, 2 runs (60 atoms, 18 k-points, spin-polarised): 13 to 17 s each on 16 vCPUs (AMD EPYC).", "r²SCAN+rVV10 relaxation, 5 runs (60 atoms): from 13 s (24 k-points, 2 steps) to 37 s (18 k-points, 17 steps) on 16 vCPUs (AMD EPYC), summing to 1.7 min.", "r²SCAN+rVV10 single point with band energies, 2 runs (60 atoms, 24 k-points): 10 s (bands at 25 k-points) and 30 s (bands at 108 k-points) on 16 vCPUs (AMD EPYC).", "Together these used 49 vCPU-minutes."]}}